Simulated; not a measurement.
{"formula": "Tl3Np2O7", "space_group": "P-1", "property": "magnetic ground state among collinear orders", "method": {"name": "r²SCAN", "program": "dft", "known_error": "On compounds of Ce, Yb and the actinides in our tests, it told rightly whether a magnet has a net moment or is an antiferromagnet in 29 of 41, and gave moments to 30 of 43 that have no magnetic order."}, "notes": ["The moments are spins alone, and a site's is that within a sphere whose radius is about 0.4 of its atom's shortest bond.", "A label such as Np2 counts that element's sites, in the structure's order.", "A partly filled 5f shell has several states in r²SCAN, and a calculation can end in one that is up to 0.1 eV per atom above the lowest, with another gap and another ranking of the magnetic orders. An order of the 5f electrons can distort a crystal far more here than it really does: in our tests it strained a cubic one by 3.5%.", "The moments on neptunium are the spins alone, without the orbital moment, which opposes the spin and is usually as large or larger. The real moments on neptunium, and their order, may be quite different, or they may vanish.", "r²SCAN puts the filled 5f levels of neptunium too high and the empty ones too low, so the real gap may be much wider than r²SCAN's, as it was by 1.5 to 2 eV in our tests of three dioxides. The ground state leaves out spin–orbit coupling, which may narrow its gap."], "caution": "Some of these results are doubtful; see the notes after them.", "values": {"magnetic_order": "antiferromagnetic", "kind_of_order_is_decided_in_this_method": true, "net_moment_μB_per_formula_unit": 0.0, "site_moments_μB": {"Np2": [1.07, -1.07], "Np1": [1.6, -1.6], "O4": [0.05, -0.05], "O5": [0.05, -0.05], "O3": [0.1, -0.1], "O1": [0.05, -0.05], "O7": [0.05, -0.05], "O2": [0.05, -0.05], "O6": [0.05, -0.05]}, "list_of_orders": [{"order": "the ground state's order (spins opposed in 1/4 of the Np1–Np2 pairs at 4.32 Å, none at 4.34 Å and none of the Np2–Np2 pairs at 7.24 Å)", "energy_meV_per_magnetic_atom": -5.8}, {"order": "spins opposed in 1/4 of the Np1–Np2 pairs at 4.32 Å, none at 4.34 Å and all of the Np2–Np2 pairs at 7.24 Å", "energy_meV_per_magnetic_atom": -5.5}, {"order": "spins opposed in 3/4 of the Np1–Np2 pairs at 4.32 Å, none at 4.34 Å and none of the Np2–Np2 pairs at 7.24 Å", "energy_meV_per_magnetic_atom": -4.3}, {"order": "parallel spins", "energy_meV_per_magnetic_atom": 0}, {"order": "spins opposed in all of the Np1–Np2 pairs at 4.32 Å, all at 4.34 Å and all of the Np2–Np2 pairs at 7.24 Å", "energy_meV_per_magnetic_atom": 0.5}]}, "structure": {"cell": {"a": 6.095, "b": 6.132, "c": 11.465, "alpha": 86.02, "beta": 78.22, "gamma": 89.74}, "sites": [["Tl", "2i", 0.0587, 0.2249, 0.3882], ["Tl", "2i", 0.2482, 0.2486, 0.9998], ["Tl", "2i", 0.4308, 0.2537, 0.5934], ["Np", "2i", 0.1801, 0.7245, 0.1909], ["Np", "2i", 0.3222, 0.7771, 0.8054], ["O", "2i", 0.0774, 0.5472, 0.8059], ["O", "2i", 0.0797, 0.01, 0.821], ["O", "2i", 0.1175, 0.7116, 0.3594], ["O", "2i", 0.249, 0.7375, 0.014], ["O", "2i", 0.3643, 0.832, 0.6255], ["O", "2i", 0.4413, 0.4576, 0.1988], ["O", "2i", 0.4436, 0.9879, 0.1888]], "relaxed_in": "r²SCAN", "starting_structure": "a calculated one from the Alexandria database"}, "ground_state": {"method": "r²SCAN", "program": "dft", "energy_above_hull_meV_per_atom": null}, "notes_on_the_results": {"notes": ["By their coarse meshes of k-points, the list's energies can be several meV off.", "The crystal's relaxation began in space group I4/mmm with 12 atoms in the primitive cell, and didn't keep that symmetry.", "Spins are opposed in 1/4 of the Np1–Np2 pairs at 4.32 Å and in none at 4.34 Å. The spins form (001) layers 4.3 to 6.9 Å apart, two up and two down. The pairs that O bridges at over 140° are Np–O–Np at 4.32 Å (172 to 178°), 1/4 opposed; and Np–O–Np at 4.34 Å (177°), all parallel.", "This is the lowest state found from 35 collinear starts. The list's distances and energies, per Np, are from rougher runs with fewer k-points, on the structure relaxed from parallel spins. With the two compared states relaxed and with the full k-points, this state lies 5.9 meV per Np below parallel spins. The list leaves out further states, from −4.2 up.", "The crystal's relaxation moved far from the starting structure.", "The f electrons can settle in several states here, and a plain start needn't reach the lowest. So after a first relaxation and search of the magnetic orders, the DFT code searched for it, on coarse settings and with no symmetry imposed. The r²SCAN structure and order were then found again, starting from that search's orbitals. A lower state may still exist, as in a larger cell. The starts and orders that this record tells of are the second search's. Each search of the orbitals was also tried with a negligible U, of 10⁻⁶ eV, which can change where it ends. The crystal isn't compared with competing phases, since their orbitals weren't searched in that way. The ground state wasn't run with spin–orbit coupling, since such a run can't be started from chosen orbitals here."]}}